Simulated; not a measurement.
{"formula": "MgSb2H2F14", "space_group": "Pnma", "property": "Bader charges", "method": {"name": "r²SCAN, with Bader's analysis of the density", "program": "our DFT code", "known_error": "In our tests on over 100 crystals, our DFT code's and VASP's mean charges of an element differed by 0.01 e in the median, and by about 0.3 e at most, in perchlorates, where our DFT code's match a calculation with all the electrons."}, "notes": ["Sites are numbered by element in the order of the structure's list, and are given only where an element's atoms differ by 0.05 e or more.", "A Bader charge is not an oxidation state: in a salt it's usually smaller, and in an alloy it also counts how the atoms share the space.", "Our own script averages the atoms' charges, and gives any maximum of the density on a bond between two like atoms of a non-metal or metalloid to those atoms.", "The values leave out spin–orbit coupling.", "The remaining notes are on the crystal's structure and ground state.", "The gap of a halide in r²SCAN is typically 25 to 35% too narrow, by our tests."], "structure": {"cell": {"a": 12.873, "b": 12.352, "c": 6.717}, "sites": [["Mg", "4c", 0.0912, 0.25, 0.2764], ["Sb", "4a", 0, 0, 0], ["Sb", "4c", 0.3318, 0.25, 0.9666], ["H", "8d", 0.0865, 0.0932, 0.5728], ["F", "4c", 0.2196, 0.25, 0.79], ["F", "4c", 0.2368, 0.25, 0.1927], ["F", "4c", 0.4388, 0.25, 0.7763], ["F", "4c", 0.4412, 0.25, 0.1687], ["F", "8d", 0.0257, 0.027, 0.7247], ["F", "8d", 0.0637, 0.1361, 0.0692], ["F", "8d", 0.1208, 0.1331, 0.4693], ["F", "8d", 0.1285, 0.5671, 0.0189], ["F", "8d", 0.1679, 0.5991, 0.4841]], "relaxed_in": "r²SCAN", "starting_structure": "a measured one from the Crystallography Open Database"}, "values": {"mean_charges_e": {"Mg": 1.82, "Sb": 3.42, "H": 0.78, "F": -0.73}, "charges_of_unlike_sites_e": {"F1": -0.7, "F2": -0.77, "F3": -0.71, "F4": -0.78, "F5": -0.72, "F6": -0.76, "F7": -0.79, "F8": -0.67, "F9": -0.69}, "mean_basin_volumes_Å3": {"Mg": 4.5, "Sb": 8.2, "H": 0.9, "F": 16.3}}, "ground_state": {"method": "r²SCAN", "program": "our DFT code", "energy_above_hull_meV_per_atom": 4, "magnetic_order": "none"}, "notes_on_the_results": {"notes": ["The basins leave out 6% of the cell, where the density is under 0.001 electrons per bohr³."]}, "run_times": {"this_property": ["Our DFT code, r²SCAN single point with Bader charges (76 atoms, 54 k-points): 40 s on 16 vCPUs (AMD EPYC)."]}}